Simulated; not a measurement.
{"subject": "Segregation of N as an interstitial to the metastable form of the coincidence interface of Si-terminated NiSi2(111) with O-terminated α-quartz SiO2(0001)", "series": ["Guests as interstitials at the metastable form of the coincidence interface of Si-terminated NiSi2(111) with O-terminated α-quartz SiO2(0001), in which the guest changes", "N as an interstitial at the interfaces of NiSi2 (fluorite), in which the other material or the faces that meet changes"], "method": "Plane-wave PAW r²SCAN, at a cutoff of 540 eV, with no spin–orbit coupling, zero-point energy or entropy. The periodic cell has 179 sites and one guest for every 0.88 nm² of the interface, 10.1 Å from its images. Its size is fixed, and its second interface, whose atoms are held, is 16.7 Å away across the NiSi2. The learned potential PET-MAD proposed forms at the interface from 78 starts. r²SCAN relaxed 7 of those forms, mostly the likeliest to be lowest. The perfect crystal, in a cell of 96 sites, was searched likewise. Throughout, the perfect crystal included, the guest is an added atom. It may prefer another sort of site, which isn't compared here. A guest beside a vacancy wasn't tried, and a large one may lie lower there. Nor was it tried on the sites of the SiO2 or inside that, where it may lie lower. Relaxations ran to 0.015 eV/Å, looser than the program's default, on 4 k-points with a Gaussian smearing of 0.25 eV. Each energy is a single point on 24 k-points, at a smearing of 0.15 eV, with a search for lower electronic states, extrapolated to no smearing. In those the program solves a few k-points and interpolates to the rest, which isn't its default, and the search's trials take a coarser mesh. The other cells' meshes are about as dense. The other methods are such single points on r²SCAN's lowest structures, scaled to their own volume of NiSi2: PBEsol (510 eV, lengths × 1.0007) and RPBE (510 eV, lengths × 1.0174). Neighbours are an element's atoms up to 1.25 times as far as its nearest. A segregation energy is a form's energy less that of the guest's lowest form in the perfect crystal, so a negative one means that the interface binds it. Whether the guest would dissolve or precipitate isn't tested.", "known_errors": "In our tests on 6 cases at interfaces, twice the area moved the lowest segregation energy by 0.04 eV on average (8% of the mean size, and at most 0.11 eV), and the change in the work of separation by 0.07 eV on average (8% of the mean size, and at most 0.18 eV). Harder searches on other potentials found a form over 0.05 eV lower, in the bulk or at the interface, in none of 20 random cases, and on the faces in 4 of 20. None of those tests had a compound wire or SiO2. An added guest in a conducting compound has many forms. ", "lab_check": "Too few measurements could be compared to pass or fail our segregation energies at interfaces. Against the only one, a loosely measured enthalpy at Al's interface with Al₂O₃, r²SCAN bound the guest too weakly, by 57% of the measured size.", "clean_interface": {"method": "r²SCAN", "surface_cells_of_wire_and_partner": [7, 4], "angle_between_their_shortest_lattice_vectors_deg": 19.1, "wire_strain_percent": 0, "partner_principal_strains_percent": [2.4, 2.4], "wire_thickness_A": 16.7, "partner_thickness_A": 10.9, "wire_atoms_in_a_full_layer": 21, "wire_atoms_added_at_the_interface": 6, "wires_outer_layers": [{"atoms": 27, "spacing_from_the_partners_first_layer_A": 3.19}], "pairs_across_the_interface": {"Ni-O": {"shortest_A": 3.21}, "Ni-Si": {"shortest_A": 3.96}, "Si-O": {"shortest_A": 1.61, "within_2.12_A": {"pairs_per_nm2": 9.1, "mean_A": 1.64}}, "Si-Si": {"shortest_A": 3.0}}, "a_layer_of_the_wire": "It has 3 planes, over which its values are means. The outermost plane is 1.78 Å from the partner's first layer.", "work_of_separation_J_m2": 5.47, "parted_face": "The faces keep the interface's own arrangement or number of atoms, so they aren't both perfect.", "work_of_adhesion_against_a_perfect_face_J_m2": 4.78, "work_of_parting_one_layer_within_the_wire_J_m2": 2.41, "bonds_that_the_partners_bare_face_formed_A": {"O-O": [1.45, 1.45]}, "partner": "Every layer of it has distorted, by 0.23 to 0.83 Å.", "found_by": "learned potentials' searches over translations and the number of the wire's formula units, with the lowest forms relaxed in r²SCAN. The orientation and termination were chosen, and the interface was kept sharp.", "antisites": "The clean interface already has Ni on a site of the crystal's Si (2.4 Å from the plane). Sites here are named by their atoms in the clean cell. So a guest or vacancy in such an atom's place is really on the other sublattice, and its binding includes that antisite's removal, while the other element in its place restores the crystal's order."}, "doubts": ["Some of these results are doubtful; see the notes after them."], "in_the_perfect_crystal": [{"form": "interstitial", "r²SCAN": {"nearest_site_of_the_clean_cell_A": 1.4, "guest_to_neighbours_A": {"Si": [1.67, 1.67], "Ni": [1.85]}, "guest_Voronoi_volume_A3": 11.2, "largest_move_of_the_host_A": 0.4, "guest_Bader_charge_e": -2.07}}, {"form": "interstitial", "r²SCAN": {"nearest_site_of_the_clean_cell_A": 1.32, "guest_to_neighbours_A": {"Si": [1.72, 1.78, 1.92], "Ni": [1.91]}, "guest_Voronoi_volume_A3": 9.9, "largest_move_of_the_host_A": 0.51, "guest_Bader_charge_e": -2.24, "above_the_lowest_eV": 0.18}}], "at_the_interface": [{"form": "interstitial, 0.5 Å from the plane", "such_places_per_nm2": 1.14, "r²SCAN": {"nearest_site_of_the_clean_cell_A": 1.22, "guest_to_neighbours_A": {"Si": [1.72, 1.75, 1.78]}, "guest_Voronoi_volume_A3": 12.3, "largest_move_of_the_host_A": 0.53, "guest_Bader_charge_e": -2.36, "segregation_energy_eV": -2.86}}, {"form": "interstitial, 0.4 Å from the plane, towards the SiO2", "such_places_per_nm2": 1.14, "r²SCAN": {"nearest_site_of_the_clean_cell_A": 1.41, "guest_to_neighbours_A": {"Si": [1.69, 1.74, 1.75]}, "guest_Voronoi_volume_A3": 12.6, "largest_move_of_the_host_A": 0.96, "guest_Bader_charge_e": -2.37, "segregation_energy_eV": -2.41}}, {"form": "interstitial, 1.0 Å from the plane", "such_places_per_nm2": 1.14, "r²SCAN": {"nearest_site_of_the_clean_cell_A": 1.32, "guest_to_neighbours_A": {"Si": [1.67, 1.68], "Ni": [2.1]}, "guest_Voronoi_volume_A3": 15.6, "largest_move_of_the_host_A": 0.4, "guest_Bader_charge_e": -2.09, "segregation_energy_eV": -2.12}}, {"form": "interstitial, 1.0 Å from the plane", "such_places_per_nm2": 1.14, "r²SCAN": {"nearest_site_of_the_clean_cell_A": 1.4, "guest_to_neighbours_A": {"Si": [1.68, 1.69], "Ni": [2.05]}, "guest_Voronoi_volume_A3": 15.4, "largest_move_of_the_host_A": 0.31, "guest_Bader_charge_e": -2.1, "segregation_energy_eV": -2.06}}, {"form": "interstitial, 1.1 Å from the plane", "such_places_per_nm2": 1.14, "r²SCAN": {"nearest_site_of_the_clean_cell_A": 1.7, "guest_to_neighbours_A": {"Si": [1.71, 1.72], "Ni": [1.96, 2.1]}, "guest_Voronoi_volume_A3": 13.2, "largest_move_of_the_host_A": 0.27, "guest_Bader_charge_e": -1.97, "segregation_energy_eV": -1.46}}, {"form": "interstitial, 0.5 Å from the plane", "such_places_per_nm2": 1.14, "r²SCAN": {"nearest_site_of_the_clean_cell_A": 1.65, "guest_to_neighbours_A": {"Si": [1.74, 1.78, 1.78]}, "guest_Voronoi_volume_A3": 14.1, "largest_move_of_the_host_A": 0.96, "guest_Bader_charge_e": -2.34, "segregation_energy_eV": -1.42}}], "lowest_form": {"segregation_energy_eV": {"r²SCAN": -2.86, "PBEsol": -2.66, "RPBE": -2.5}, "agreement": "The methods agree on the sign. In r²SCAN, PBEsol and RPBE the interface binds the guest. They span 0.36 eV, or 13% of the largest."}, "cohesion": {"method": "The cell is parted between its two materials by 13 Å of vacuum, with a dipole correction, and relaxed. The change in the work of separation is the guest's energy on the faces less that in its lowest form at the interface (Rice and Wang's measure), so a positive one strengthens it and a negative one embrittles it. This is ideal brittle parting, with no plasticity, and it matters only as far as the guest gathers there. r²SCAN relaxed 3 of the potential's forms on the faces. The two materials stay joined at the cell's second interface.", "lab_check": "This sort missed its lab check, of the sign of a guest's effect on adhesion. With the guest in the lowest form that counted on either face, r²SCAN (in some cases r²SCAN+rVV10) had the right sign in 12 of 13 cases where it lowers a measured adhesion, and in 6 of 11 where it raises one (3 of 11 before we found values on oxides' faces unsound, and stopped counting them). With the guest kept on the wire's face those were 9 of 13 and 9 of 11. Most of the measurements are loose, and a bare face can be far more reactive than a real one.", "doubts": ["The bare oxygen-rich face is far more reactive than a real one, and the lowest way of pairing its oxygens wasn't searched for.", "Some of these results are doubtful; see the notes after them."], "with_the_guest_on_the_face_of_the_wire": {"form": "added, 0.2 Å beyond the outermost plane of the face of NiSi2", "r²SCAN": {"guest_to_neighbours_A": {"Si": [1.71, 1.79, 1.83]}, "largest_move_of_the_host_A": 0.86, "guest_Bader_charge_e": -2.3, "change_in_work_function_eV": -0.07, "segregation_energy_eV": -3.05}}, "with_the_guest_on_the_face_of_the_other_material": "No value is given. That parting may be the easier one.", "notes_on_the_results": {"doubts": ["In r²SCAN, PBEsol and RPBE, on the faces, the cell without the guest is magnetic, and the guest can change its moments.", "The clean NiSi2 parts more easily within itself, so this isn't where the joint would break, and its own atoms may also gain by staying on the other face.", "So its faces are metastable, and the value of a guest that disturbs them is unsure by up to about 1.2 eV."]}}, "structure": {"about": "The lowest form at the interface, relaxed in r²SCAN, in Å, from the guest outwards. The interface is normal to z.", "cell": [[9.52, 3.298, 0.0], [-7.616, 6.596, 0.0], [-0.165, -0.34, 27.524]], "atoms": "N 0.00 0.00 0.00; Si -0.61 -1.53 0.49; Si -1.21 1.26 -0.19; Si 0.81 0.32 -1.55; O 0.58 -2.28 1.29; O -1.90 -1.21 1.49; O 2.80 0.73 1.09; Ni -0.95 1.63 -2.47; Ni 0.98 -1.76 -2.50; Si -0.98 -2.70 -1.56; O 1.13 2.82 1.28; Si -0.95 -0.61 -3.11; Si -0.34 3.23 0.65; Si -2.93 0.51 -1.54; Si 2.02 1.72 2.10; O 1.08 0.87 3.12; O -1.58 0.77 3.17; Si -2.68 -0.17 2.46; Ni 2.59 1.62 -2.36; Ni -2.85 -1.58 -2.41; Si 2.92 -0.62 -2.92; Si -0.25 1.03 4.05; O -3.70 0.90 1.77; Si -0.86 3.84 -1.57; Si 0.87 2.79 -3.11; Si 0.89 -3.55 2.21; Si 4.23 0.73 0.26; Si 2.82 -2.86 -1.65; O -1.06 4.20 1.69; O 1.90 -3.09 3.37; O -0.51 -4.06 2.83; Si -2.92 2.59 -3.11; O 3.20 2.54 2.93; Ni 4.67 0.47 -1.88; Si -0.99 1.58 -4.71; Ni -4.98 -0.57 -0.83; Si 0.96 -3.92 -3.09; Si 0.94 -1.73 -4.71; O -3.67 -1.00 3.44; Si -5.02 0.72 0.84; O -0.21 2.54 4.60; O -0.32 -0.01 5.27; O 5.20 -0.13 1.29; O -1.35 -2.35 4.69; Ni -0.95 -4.89 -2.37; Ni -4.82 1.50 -2.38; Ni -0.99 -0.63 -5.47; O 4.31 -2.09 2.90; Si 2.78 1.55 -4.62; Ni 4.77 -1.90 -2.37; Si -2.91 -1.71 -4.65; Si -1.52 -3.82 4.06; Si 3.28 -2.61 4.03; Si -4.88 -0.74 -3.14; O 3.00 -1.38 5.02; Si -0.98 -1.35 5.91; Ni 2.85 -0.64 -5.44; Ni 0.91 2.71 -5.48; Si 5.60 -1.29 2.35; Si 0.93 0.48 -6.18; O -6.06 1.86 1.31; O 4.10 1.06 4.92; Si -5.16 -0.89 4.09; O -3.79 2.70 4.87; Ni -2.92 2.64 -5.49; Si 0.25 3.55 5.78; Si 0.93 4.91 -4.64; Ni 0.94 -3.94 -5.48; Si 4.74 -1.75 -4.62; Si -4.81 1.54 -4.65; Si -0.98 -2.83 -6.19; Si 3.58 -0.14 5.87; Si -2.90 0.44 -6.23; Si -6.82 0.50 -1.64; O 0.15 -2.01 6.82; O 2.32 0.41 6.72; Si 6.56 -0.54 -2.86; O -5.21 0.43 5.01; O -2.30 -1.05 6.80; Si -1.01 3.79 -6.17; Ni -4.83 -0.64 -5.48; O 1.48 2.91 6.63; Si 2.83 -2.82 -6.22; O 6.46 -0.67 3.58; Si -4.61 1.69 5.85; O -1.06 3.86 6.65; Si 4.74 0.46 -6.17; Si -0.98 -0.63 -7.78; Si 1.69 1.61 7.58; O -3.62 1.18 7.01; Si 1.00 -3.16 7.54; O 0.21 1.29 8.14; Si 0.93 2.68 -7.77; Si 2.85 -0.64 -7.75; O 4.83 -0.64 6.77; Si -3.06 -0.08 7.86; Ni 0.94 0.47 -8.50; Ni 6.64 -0.62 -5.38; Si -2.89 2.65 -7.79; Si 0.93 -3.93 -7.78; O 2.10 -2.36 8.43; Ni -0.98 -2.83 -8.53; Ni -2.88 0.45 -8.57; O -5.86 2.48 6.49; Si -6.71 0.48 -6.23; Si -4.80 -0.63 -7.79; O -2.03 0.37 9.02; O -0.03 -4.08 8.38; Ni -0.99 3.78 -8.50; O 2.71 1.81 8.80; Ni 2.83 -2.83 -8.57; Si -0.96 1.57 -9.28; Si 0.92 -1.72 -9.30; Si -0.66 1.08 9.49; Si 5.72 -1.72 7.58; O -4.31 -0.76 8.63; Ni 4.75 0.47 -8.51; Si 2.84 1.56 -9.29; Si -2.88 -1.75 -9.34; O 8.38 -1.64 5.17; O 4.73 -2.72 8.39; Si 3.44 -2.36 9.31; Si 6.64 -0.62 -7.72; Si -1.34 -4.20 9.30; O 0.27 0.15 10.44; Si 0.91 4.87 -9.31; Si 4.74 -1.71 -9.30; Si -4.78 1.56 -9.34; O -1.10 2.43 10.28; O 3.85 -0.91 9.91; O -1.29 -2.98 10.38; O 6.78 -0.85 8.46; Ni -6.70 0.48 -8.57; Si 0.96 0.47 -10.85; O 0.62 4.28 10.08; Si -5.54 -0.99 9.65; Si -0.97 -2.82 -10.88; Si -2.86 0.44 -10.91; O 3.16 -3.39 10.52; Si -0.97 3.79 -10.86; Si 2.83 -2.83 -10.91; Ni -0.93 1.58 -11.57; Ni 0.93 -1.71 -11.60; Si -0.35 3.57 11.23; O 4.45 1.29 10.87; Si 4.75 0.48 -10.85; Ni 2.85 1.57 -11.57; Si 0.73 0.18 12.02; O -6.10 0.30 10.47; Ni -2.87 -1.78 -11.65; Si 4.37 -0.33 11.37; Si -0.97 -0.62 -12.37; Si -1.17 -3.13 12.02; Si -2.98 0.17 12.24; Ni 4.74 -1.70 -11.59; Ni 0.91 4.89 -11.62; Ni -4.76 1.54 -11.66; Si 0.97 2.69 -12.45; Si 2.84 -0.61 -12.44; Si 2.69 -3.18 12.10; Si -6.69 0.49 -10.91; Si -2.83 2.71 -12.33; Si 0.93 -3.91 -12.40; Ni -1.15 -0.99 12.95; Ni 0.87 2.40 12.82; Ni 2.66 -0.91 12.84; Si -4.78 -0.68 -12.45; Ni -3.06 2.30 13.01; Ni 0.74 -4.20 12.90; Si -1.07 1.28 13.52; Si 0.77 -2.02 13.46; Si -6.78 0.29 11.99; Ni -4.92 -0.98 12.85; Si 2.70 1.24 13.54; Si -3.06 -2.19 13.44; Ni 6.39 -1.11 12.61; Si 6.62 -0.66 -12.57; Si 0.74 4.58 13.50; Si -4.98 1.22 13.47; Si 4.54 -2.10 13.52"}, "notes_on_the_results": {"doubts": ["The clean interface is only metastable. "]}, "run_times": ["relaxations with the learned potential PET-MAD, which propose the guest's sites, 3 runs (96 to 179 atoms): 152 to 1,604 s each on 16 vCPUs (AMD EPYC, Intel Xeon).", "r²SCAN relaxation, 17 runs (96 to 180 atoms): 104 to 945 s each on 8 vCPUs (AMD EPYC, Intel Xeon).", "r²SCAN single point, with a search for lower electronic states, in the DFT code, 3 runs (96 to 97 atoms): 373 to 524 s each on 8 vCPUs (AMD EPYC).", "PBEsol stresses of the perfect crystal, for its lattice, in the DFT code (3 atoms): 6 s on 16 vCPUs (AMD EPYC).", "PBEsol single point, with a search for lower electronic states, in the DFT code, 2 runs (96 to 97 atoms): 259 to 288 s each on 8 vCPUs (AMD EPYC, Intel Xeon).", "RPBE stresses of the perfect crystal, for its lattice, in the DFT code (3 atoms): 6 s on 16 vCPUs (AMD EPYC).", "RPBE single point, with a search for lower electronic states, in the DFT code, 2 runs (96 to 97 atoms): 354 to 368 s each on 8 vCPUs (AMD EPYC, Intel Xeon).", "r²SCAN single point, with a search for lower electronic states, in the DFT code, 3 runs (179 to 180 atoms): 811 to 923 s each on 16 vCPUs (AMD EPYC).", "r²SCAN single point, with a search for lower electronic states, in the DFT code, 8 runs (179 to 180 atoms): 40 to 145 s each on one H200.", "PBEsol single point, with a search for lower electronic states, in the DFT code, 2 runs (179 to 180 atoms): 563 to 597 s each on 16 vCPUs (Intel Xeon).", "RPBE single point, with a search for lower electronic states, in the DFT code, 2 runs (179 to 180 atoms): 441 to 456 s each on 16 vCPUs (AMD EPYC).", "r²SCAN relaxation (179 atoms): 1,198 s on 16 vCPUs (AMD EPYC).", "r²SCAN relaxation, 6 runs (179 to 180 atoms): 27 to 92 s each on one H200.", "r²SCAN single point, with a search for lower electronic states, in the DFT code (179 atoms): 125 s on one H100.", "PBEsol single point, with a search for lower electronic states, in the DFT code, 5 runs (179 to 180 atoms): 58 to 79 s each on one H200.", "RPBE single point, with a search for lower electronic states, in the DFT code, 5 runs (179 to 180 atoms): 61 to 82 s each on one H200."]}